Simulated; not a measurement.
{"formula": "SrCuSbTe3", "space_group": "P2_1/m", "property": "orbital make-up of the electronic states", "method": {"name": "r²SCAN+rVV10, with Löwdin's projections of the states", "program": "our DFT code", "known_error": "In our tests on 61 crystals, our DFT code and VASP agreed within 0.05 eV on a centre and 1 point on a share nine times in ten, but another choice of orbitals often changes a share by 10 to 60% of itself, and typically moves a centre by 0.1 eV, or by 0.3 for an early metal's d and 0.7 for a metal's p."}, "notes": ["Our DFT code projects the states on free atoms' orbitals, made orthogonal by Löwdin's method, and our own script averages over energy, so counts and shares are approximate.", "A shell's centre is the mean energy of the middle 80% of its filled states, over all its element's atoms, and its marks are the means around their 10% and 90% points. Its count includes its share of the bonds, so a formally empty shell has one too.", "Energies are from the valence-band top, and states are counted down to −12 eV, or −17 for Sb 5s, Sb 5p, Te 5s and Te 5p. A shell may have gaps between its marks, so its centre is a mean and needn't be a level. Weight in a distant band can pull a mark far out, and the centre too.", "The shares of the highest filled and the lowest empty state are means over any states that are degenerate with them. Those within 0.3 eV can differ, since a flatter band nearby can outweigh that state.", "The rest of the states lies in shells that aren't named, such as most elements' outer s, or in no orbital, as between the atoms. Most metals' empty p shells aren't projected on, so their neighbours' counts and shares take in part of that weight.", "The empty d shell of Sr is projected on for the shares, and not for the counts.", "The d shell of Sr is wide enough to take in part of the neighbours' states, so its weight in the filled states can be too high.", "These states are calculated without spin–orbit coupling, which would split Sb 5p and Te 5p.", "The remaining notes are on the crystal's structure and ground state.", "r²SCAN+rVV10 puts Cu's and Ag's filled d levels too high, so such a compound's gap is typically 0.6 to 1.1 eV too narrow, and can close.", "With spin–orbit coupling a gap in r²SCAN+rVV10 is usually too narrow, so it needn't be nearer the real one than the gap without."], "structure": {"cell": {"a": 9.194, "b": 4.318, "c": 9.451, "beta": 102.59}, "sites": [["Sr", "2e", 0.1722, 0.25, 0.2491], ["Cu", "2e", 0.0653, 0.25, 0.5685], ["Sb", "2e", 0.663, 0.25, 0.1492], ["Te", "2e", 0.1105, 0.25, 0.8706], ["Te", "2e", 0.5654, 0.25, 0.8215], ["Te", "2e", 0.7765, 0.25, 0.4783]], "relaxed_in": "r²SCAN+rVV10", "starting_structure": "a calculated one from the Alexandria database"}, "values": {"filled_shells": {"Cu 3d": {"electrons_per_atom": 9.9, "centre_eV": -2.34, "lower_mark_eV": -3.5, "upper_mark_eV": -1.2}, "Sb 5s": {"electrons_per_atom": 2.0, "centre_eV": -9.1, "lower_mark_eV": -12.8, "upper_mark_eV": -1.6}, "Sb 5p": {"electrons_per_atom": 2.6, "centre_eV": null, "lower_mark_eV": null, "upper_mark_eV": -2.5}, "Te 5s": {"electrons_per_atom": 1.8, "centre_eV": -11.41, "lower_mark_eV": -12.5, "upper_mark_eV": -8.0}, "Te 5p": {"electrons_per_atom": 4.7, "centre_eV": -2.88, "lower_mark_eV": -5.1, "upper_mark_eV": -1.0}}, "shares_within_0.3_eV_of_the_valence_band_top_percent": {"Te 5p": 59, "Cu 3d": 32, "Sr 4d": 6, "Sb 5s": 1, "the rest": 2}, "shares_within_0.3_eV_of_the_conduction_band_bottom_percent": {"Sb 5p": 54, "Te 5p": 19, "Te 5s": 9, "Sr 4d": 8, "the rest": 9}, "shares_of_the_highest_filled_state_percent": {"Te 5p": 62, "Cu 3d": 32, "Sr 4d": 5, "the rest": 1}, "shares_of_the_lowest_empty_state_percent": {"Sb 5p": 59, "Te 5s": 14, "Te 5p": 11, "Sr 4d": 5, "the rest": 11}}, "ground_state": {"method": "r²SCAN+rVV10", "program": "our DFT code", "energy_above_hull_meV_per_atom": 60, "magnetic_order": "none"}, "notes_on_the_results": {"notes": ["Part of Sb 5p lies far down, among the s bands, which pull its lower mark down to −10.2 eV, and can pull its centre too, which comes out at −4.65 eV, so neither is given as a value."]}, "run_times": {"this_property": ["Our DFT code, r²SCAN+rVV10 single point with density of states, 2 runs (12 atoms, 112 k-points, 546-point k-mesh for the density of states): 64 to 66 s each on 16 vCPUs (AMD EPYC).", "Of these, the runs added for the analysis of the shells (methods run: r²SCAN+rVV10) used 17 vCPU-minutes.", "Of these, the runs added for the analysis of the band edges (methods run: r²SCAN+rVV10) used 18 vCPU-minutes.", "A calculation may also rest on runs that weren't added for it."]}}